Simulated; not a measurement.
{"formula": "LiU2PuS4", "space_group": "P2/m", "property": "magnetic ground state among collinear orders", "method": {"name": "r²SCAN", "program": "dft", "known_error": "On compounds of Ce, Yb and the actinides in our tests, it told rightly whether a magnet has a net moment or is an antiferromagnet in 29 of 41, and gave moments to 30 of 43 that have no magnetic order."}, "notes": ["The moments are spins alone, and a site's is that within a sphere whose radius is about 0.4 of its atom's shortest bond.", "A label such as U1 counts that element's sites, in the structure's order.", "The values with spin–orbit coupling rest on a further run, with no atom moved and the spins started along c. All the others leave it out. A small change in an actinide's spin doesn't show that the coupling matters little.", "A partly filled 5f shell has several states in r²SCAN, and a calculation can end in one that is up to 0.1 eV per atom above the lowest, with another gap and another ranking of the magnetic orders. In our tests, r²SCAN's volumes for metals with moments on uranium, plutonium or americium ran from 6% too small to 15% too large.", "The moments on uranium and plutonium are the spins alone, without the orbital moment, which opposes the spin and is usually as large or larger. The real moments on uranium and plutonium, and their order, may be quite different, and in many such metals they vanish. With five 5f electrons plutonium's real moment is about 1 μB at most, and with six it is zero, so a larger spin here doesn't mean a larger real moment.", "The fillings of the 5f orbitals in these states weren't compared, so some of the difference between them may not be a coupling of the spins.", "r²SCAN can give a metal moments that are too large, or that the real one lacks, and can choose the wrong order."], "caution": "Some of these results are doubtful; see the notes after them.", "structure": {"cell": {"a": 6.811, "b": 3.897, "c": 6.945, "beta": 109.21}, "sites": [["Li", "1a", 0, 0, 0], ["U", "1f", 0, 0.5, 0.5], ["U", "1g", 0.5, 0, 0.5], ["Pu", "1e", 0.5, 0.5, 0], ["S", "2m", 0.245, 0, 0.7559], ["S", "2n", 0.2417, 0.5, 0.2427]], "relaxed_in": "r²SCAN", "starting_structure": "a calculated one from the Alexandria database"}, "values": {"magnetic_order": "antiferromagnetic", "kind_of_order_is_decided_in_this_method": true, "net_moment_μB_per_formula_unit": 0.0, "site_moments_μB": {"U1": [2.4, -2.4], "U2": [2.45, -2.45], "Pu": [4.91, -4.91], "S1": [0.05, -0.05]}, "with_spin_orbit": {"sizes_of_spin_moments_μB": {"U": 2.24, "Pu": 4.68}}, "without_it_on_the_same_k_points": {"sizes_of_spin_moments_μB": {"U": 2.42, "Pu": 4.91}}, "list_of_orders": [{"order": "the ground state's order (spins opposed in half of the U1–U2 pairs at 3.91 Å, none of the U1–U1 pairs at 3.91 Å, none of the Pu–U1 pairs at 3.98 Å and 1/3 at 5.59 Å)", "energy_meV_per_magnetic_atom": -22}, {"order": "spins opposed in half of the U1–U2 pairs at 3.91 Å, none of the U1–U1 pairs at 3.91 Å, half of the Pu–U1 pairs at 3.98 Å and half at 5.59 Å", "energy_meV_per_magnetic_atom": -14.8}, {"order": "spins opposed in none of the U1–U2 pairs at 3.91 Å, none of the U1–U1 pairs at 3.91 Å, half of the Pu–U1 pairs at 3.98 Å and half at 5.59 Å", "energy_meV_per_magnetic_atom": -11.9}, {"order": "parallel spins", "energy_meV_per_magnetic_atom": 0}, {"order": "spins opposed in half of the U1–U2 pairs at 3.91 Å, all of the U1–U1 pairs at 3.91 Å, none of the Pu–U1 pairs at 3.98 Å and all at 5.59 Å", "energy_meV_per_magnetic_atom": 5.7}, {"order": "Pu opposed to U (spins opposed in none of the U1–U2 pairs at 3.91 Å, none of the U1–U1 pairs at 3.91 Å, all of the Pu–U1 pairs at 3.98 Å and all at 5.59 Å)", "energy_meV_per_magnetic_atom": 10.2}]}, "ground_state": {"method": "r²SCAN", "program": "dft", "energy_above_hull_meV_per_atom": 38}, "notes_on_the_results": {"notes": ["By their coarse meshes of k-points, the list's energies can be several meV off.", "Spins are parallel out to 3.90 Å, and opposed in half of the U1–U2 pairs at 3.92 Å and in half of the Pu–U2 pairs at 3.98 Å. The spins form (1 0 −1) layers 2.8 Å apart, two up and two down. The pairs that S bridges at over 140° are Pu–S–U at 5.57 Å (177°), all parallel; and Pu–S–U at 5.61 Å (177°), all opposed.", "This is the lowest state found from 16 collinear starts. The list's distances and energies, per U or Pu atom, are from rougher runs with fewer k-points, on the structure relaxed from parallel spins. With the two compared states relaxed and with the full k-points, this state lies 21 meV per U or Pu atom below parallel spins. The list leaves out further states, from −2.0 up.", "In its magnetic order, a distortion shifts atoms by up to 0.02 Å, which is averaged out in the structure that is given. Before that averaging, Pu has 6 S (2 at 2.78, 3 at 2.79 and 1 at 2.83 Å).", "DFT can miss strong correlation in the 5f bands of uranium and plutonium, so the real states at the Fermi level may be quite different.", "Spin–orbit coupling takes the ground state's density of states at the Fermi level from 0.40 to 0.72 per eV per atom. So large a change may come from a sharp peak, and is then unreliable."]}}